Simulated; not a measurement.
{"material": "amorphous Zn₁₈Ge₅Te₇₇ oxide", "nominal_atomic_percent": {"Ge": 1.77, "O": 64.54, "Te": 27.3, "Zn": 6.38}, "how_its_cells_were_made": "The learned potential PET-MAD-S 1.6 cooled 6 melts of about 100 atoms (starting temperature 2900 to 3000 K) at 63 to 67 K/ps, with its pressure corrected to DFT's, to 45% of their starting temperature, and then to 300 K in a few ps. VASP, in r²SCAN+rVV10 without spin, then relaxed each glass's atoms and volume at 0 K. Springs kept the hot anions from pairing. So fast a quench leaves more disorder than a real glass has, and the composition may really crystallise or unmix.", "cell": "Number 1 of 6. One cell's values scatter about the glass's.", "atoms_in_the_cell": {"Ge": 2, "O": 64, "Te": 27, "Zn": 6}, "structure": {"method": "A learned potential's quench, last relaxed in r²SCAN+rVV10 by our DFT code.", "cubic_cell_side_angstrom": 11.582, "positions_angstrom": {"Ge": [[11.3, 10.68, 11.27], [11.56, 9.1, 8.57]], "O": [[8.67, 0.31, 8.37], [8.62, 9.77, 3.45], [2.68, 4.22, 2.75], [4.45, 3.54, 7.89], [4.94, 10.21, 6.56], [1.46, 5.3, 7.79], [10.35, 8.22, 7.6], [0.67, 0.61, 11.42], [1.42, 2.04, 3.35], [4.03, 6.6, 2.61], [7.67, 9.6, 0.63], [5.37, 4.29, 2.21], [6.85, 2.22, 3.65], [2.49, 10.83, 2.78], [7.99, 1.22, 5.72], [4.37, 2.76, 4.47], [9.29, 3.49, 4.67], [2.82, 5.67, 5.54], [10.44, 7.58, 2.97], [3.53, 0.61, 9.71], [9.71, 0.16, 11.53], [4.4, 0.07, 0.69], [10.41, 9.62, 0.98], [3.01, 8.68, 6.04], [1.47, 7.26, 3.79], [8.21, 6.61, 2.92], [8.03, 9.25, 8.56], [0.01, 5.34, 5.12], [1.45, 5.71, 10.64], [3.3, 9.63, 8.72], [9.4, 7.54, 10.19], [8.39, 3.18, 8.35], [6.54, 3.54, 6.17], [8.02, 5.46, 0.49], [5.84, 10.59, 9.94], [4.65, 6.46, 7.93], [7.15, 8.94, 5.99], [4.31, 2.87, 11.58], [5.07, 8.94, 4.06], [9.52, 3.17, 11.34], [1.23, 1.2, 8.19], [1.03, 3.4, 0.83], [6.99, 2.67, 0.57], [10.45, 1.86, 9.43], [8.55, 5.89, 5.73], [1.2, 9.63, 11.4], [10.84, 1.28, 5.02], [6.15, 6.62, 4.4], [0.92, 9.83, 7.31], [11.24, 11.48, 2.57], [11.28, 9.41, 4.53], [6.2, 2.21, 9.03], [0.7, 7.76, 9.47], [10.9, 10.37, 9.55], [0.45, 7.27, 1.01], [9.3, 10.37, 6.16], [10.29, 5.58, 8.03], [10.26, 5.16, 1.6], [11.24, 3.27, 7.28], [4.4, 5.28, 10.41], [2.34, 3.27, 10.03], [4.43, 9.09, 1.6], [10.57, 2.58, 2.21], [6.45, 7.37, 9.98]], "Te": [[5.92, 1.91, 5.26], [4.11, 4.74, 3.76], [9.35, 6.8, 1.32], [0.46, 8.55, 2.77], [9.06, 1.69, 4.21], [7.66, 10.58, 7.18], [0.7, 0.37, 3.98], [6.4, 3.87, 8.11], [4.28, 10.83, 2.41], [5.22, 8.43, 5.96], [2.69, 4.43, 11.51], [5.38, 2.5, 1.51], [11.06, 1.35, 7.68], [7.6, 5.34, 4.26], [0.11, 4.56, 8.82], [8.43, 1.75, 9.63], [0.55, 3.66, 2.68], [2.84, 10.3, 7.01], [8.9, 7.28, 8.47], [8.9, 10.74, 1.48], [4.07, 10.56, 10.47], [5.52, 7.7, 2.62], [4.64, 7.02, 9.7], [8.66, 3.82, 1.28], [1.61, 7.74, 11.17], [1.19, 6.66, 5.64], [9.44, 8.87, 4.86]], "Zn": [[3.35, 5.03, 7.37], [10.96, 1.91, 0.39], [4.29, 2.43, 9.59], [1.72, 1.35, 10.07], [10.09, 4.62, 6.11], [7.19, 9.2, 10.4]]}}, "density": {"method": "The volume that VASP's r²SCAN+rVV10 gave after the learned potential's quench.", "known_error": "It was 4% from the measured density (root mean square) in 45 oxide glasses and dense films.", "g_per_cm3": 5.35}, "thermal_conductivity": {"method": "Calculated by the harmonic theory of Allen and Feldman, in r²SCAN+rVV10 without spin, by our plane-wave PAW DFT code. That relaxed the cell's atoms again at its volume, to 0.003 eV/Å, and found its force constants by perturbation theory, at 500 eV and Γ. They were interpolated to 4×4×4 wavevectors, with the long-ranged forces of the Born charges. A mode's diffusivity sums its couplings to the others by the heat flux, and we gave that sum's delta function a Gaussian's standard deviation of 0.91 meV, which is four spacings of the lower half of the modes. The modes have Bose–Einstein statistics, and the structure is frozen at every temperature. Anharmonicity, the long free paths of sound waves, any electrons' heat and a film's interfaces are left out.", "known_error": "It usually reads low, and it failed its check on films. For about 55 bulk oxide glasses at room temperature, it gave a median 0.8 of the measured value, and 0.65 to 1.1 for eight in ten. About a quarter of those were measured as diffusivities, which we multiplied by our own heat capacities. For 19 oxide and nitride films the median was 0.8 too, but that range was 0.5 to 1.6, and it predicted the changes between one laboratory's films no better than assuming none. In–Zn and In–Ga–Zn oxides read 0.45 to 0.75, and no oxide of Hf or Zr could be checked. Other temperatures are nearly unchecked, and the cold values can be much lower still, as Si₃N₄'s was at 100 K.", "at_300_k_w_per_m_k": 0.49, "along_x_y_and_z_at_300_k_w_per_m_k": [0.532, 0.496, 0.443], "by_temperature_w_per_m_k": {"100 K": 0.292, "150 K": 0.37, "200 K": 0.424, "250 K": 0.463, "300 K": 0.49, "400 K": 0.526, "500 K": 0.545, "600 K": 0.557}}, "dielectric_response": {"method": "Perturbation theory in r²SCAN+rVV10 by our DFT code, on a shifted 2×2×2 mesh, with the ions' part from the harmonic modes at Γ. One soft mode can dominate that part in a cell.", "known_error": "These weren't themselves checked against measurements. In 356 oxide cells both constants were a median 2% above those of a method in VASP, whose static constant erred by about 25% against measured oxides. That one was 1.6 to 1.8 times too high for five of nine films with much La or Zr, and only 0.4 to 0.6 of the four highest measured constants, those of Nb₂O₅, SrTa₂O₆, LaLuO₃ and a bismuth borate.", "electronic_dielectric_constant": 4.3, "static_dielectric_constant": 20.2, "mean_born_charges_e": {"Ge": 3.66, "O": -2.11, "Te": 4.2, "Zn": 2.38}}, "run_times": ["r²SCAN+rVV10 relaxation, perturbation theory with a field and Allen–Feldman sums in our DFT code (99 atoms): 741 s on 16 vCPUs (AMD EPYC)."]}